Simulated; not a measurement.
{"formula": "Rb2KNaH4", "space_group": "Cmcm", "property": "refractive index and optical absorption", "method": {"name": "r²SCAN by independent particles, moved to HSE06's gap, without excitons, local fields, phonons or spin–orbit coupling", "program": "dft", "known_error": "In our tests on 54 crystals with direct gaps over 1.2 eV, it missed the refractive index measured below the gap by 3% on average, while Abbe numbers were about a quarter too high, and absorption near the edge was often only half the measured."}, "notes": ["The onsets share the error of HSE06's gap. In our tests on 150 semiconductors to which it gave 1 to 4 eV, HSE06 missed the measured gap by 0.3 eV on average, and was up to about 1 eV too narrow in ionic ones.", "Coordinates of k are in the reciprocal axes of the conventional cell.", "The remaining notes are on the crystal's structure and ground state.", "The gap in r²SCAN is typically 20 to 30% too narrow, by our tests."], "structure": {"cell": {"a": 4.025, "b": 13.487, "c": 14.324}, "sites": [["Rb", "8f", 0, 0.3667, 0.0404], ["K", "4c", 0, 0.1206, 0.25], ["Na", "4c", 0, 0.8474, 0.25], ["H", "4a", 0, 0, 0], ["H", "4c", 0, 0.4376, 0.25], ["H", "8f", 0, 0.2656, 0.6368]], "relaxed_in": "r²SCAN", "starting_structure": "a calculated one from the Alexandria database"}, "values": {"refractive_index_at_long_wavelengths": 1.59, "electronic_permittivity": 2.52, "refractive_index_at_589_nm": 1.64, "refractive_index_at_589_nm_by_polarisation": {"along a": 1.64, "along b": 1.64, "along c": 1.63}, "birefringence_at_long_wavelengths": 0.009, "birefringence_at_589_nm": 0.008, "abbe_number": 16, "onset_of_direct_absorption_at_1_per_μm_eV": 3.89, "onset_above_band_gap_eV": 0.09, "onset_of_direct_absorption_at_10_per_μm_eV": 4.57, "direct_absorption_at_589_nm_per_μm": 0, "efficiency_of_an_ideal_solar_cell_0.5_μm_thick_by_direct_absorption_percent": 0.1}, "ground_state": {"method": "r²SCAN", "program": "dft", "energy_above_hull_meV_per_atom": 65, "magnetic_order": "none"}, "notes_on_the_results": {"notes": ["Every transition is moved up by 0.56 eV, which makes the least direct gap 3.86 eV, as in HSE06. The band gap in HSE06 is 3.80 eV, and without phonons nothing is absorbed between the two.", "The transition across r²SCAN's least direct gap, at a point near k = (0.45, 1, 0), is weak: its Kane energy 2|p|²/m is 0.29 eV, as a mean over polarisations (0.00 along a, 0.00 along b and 0.88 along c). The first transition at that point whose mean Kane energy is 1 eV or more lies 0.68 eV higher.", "Some polarisation reaches 1 per μm at 3.86 eV, and at 4.04 eV all of them do, a spread of 0.18 eV. By axis, it is first reached at 4.01 eV along a, 4.04 eV along b and 3.86 eV along c.", "Up to 11 eV, the mean ε₂, smoothed by 0.1 eV, has peaks of 3.2 at 5.7 eV and 1.8 at 7.7 eV."]}, "run_times": {"this_property": ["HSE06 single point with band energies (16 atoms, 12 k-points, bands at 4 k-points): 6 s on 16 vCPUs (AMD EPYC).", "r²SCAN single point with independent-particle optics (16 atoms, 48 k-points, 24-point k-mesh for the optics, 112 bands, k·p interpolation between the k-points): 61 s on 4 vCPUs (Intel Xeon).", "r²SCAN single point with independent-particle optics (16 atoms, 48 k-points, 1 k-point for the optics, 32 empty bands): 17 s on 4 vCPUs (Intel Xeon).", "Together these used 6.8 vCPU-minutes."]}}